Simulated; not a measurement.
{"formula": "Ag2MgP2S6", "space_group": "C2/c", "property": "lattice thermal conductivity", "of": {"temperature_K": 300}, "method": {"name": "the phonons' Boltzmann equation with three-phonon, four-phonon and isotope scattering, and wave-like tunnelling between branches, on forces from r²SCAN+rVV10", "program": "The DFT code, phono3py 4.13 and FourPhonon 1.3, with our own scripts for the force constants", "known_error": "In our test of r²SCAN+rVV10 near 300 K on 14 crystals of layers or chains, and none of molecules, it was typically a factor of 1.4 from the measured value, and mostly too high."}, "notes": ["The crystal is taken as perfectly ordered, and any mixing of its elements on one kind of site, as in a solid solution, would usually lower the conductivity, and greatly if their masses differ widely.", "The conductivity is a mean over directions, for the perfect lattice as it is at 0 K, whether or not that survives to this temperature.", "The force constants were fitted to the forces in 70 randomly displaced supercells, with Born charges found by perturbation theory with r²SCAN.", "Across weak bonds the value is the least sure: in three layered crystals, other random supercells moved it by 11 to 24%, and the ratio of the best direction to the worst by up to 37%.", "The strongest bonds set the cubic forces' share, which says little of a loosely held atom.", "The carriers' medians are weighted by the heat that each mode carries, and that of the free path needn't be the product of the other two. These medians follow whichever modes still carry the heat, so more scattering can raise them.", "The carriers' speed along a direction is only its part that way, and the figures that name no direction are of the mean.", "Branches are counted from the lowest at each wavevector.", "The phonons' mesh has 270 wavevectors, and a listed mode's share of the heat is that of all its equivalent wavevectors together. The modes nearest Γ also stand for the longer waves that the mesh misses, so their shares, and those of the lowest frequencies, depend on the mesh. The four-phonon rates are sampled at random, so the lifetime and share of a mode that is scattered mostly that way can be far off.", "Tunnelling between branches is in the conductivity, and is left out of the shares of the heat and of the medians.", "An element's sites are numbered in the order in which the structure lists them.", "Wavevectors q are in the reciprocal axes of the conventional cell.", "The remaining notes are on the crystal's structure and ground state.", "r²SCAN+rVV10 puts Cu's and Ag's filled d levels too high, so such a compound's gap is typically 0.6 to 1.1 eV too narrow, and can close."], "caution": "Some of these results are doubtful; see the notes after them.", "values": {"conductivity_W_per_m_K": 1.4, "conductivity_by_axis_W_per_m_K": {"a": 2.1, "b": 1.7, "c": 0.56}, "principal_conductivities_W_per_m_K": [0.54, 1.7, 2.1], "isotopically_pure_conductivity_W_per_m_K": 1.4, "conductivity_in_100_nm_grains_W_per_m_K": 1.1, "conductivity_by_axis_within_one_100_nm_grain_W_per_m_K": {"a": 1.5, "b": 1.4, "c": 0.45}, "frequency_below_which_heat_is_carried_in_100_nm_grains_cm-1": {"50%": 45, "90%": 147}, "percent_of_heat_by_the_lowest_three_branches_in_100_nm_grains": 28, "lattice_thermal_diffusivity_mm2_per_s": 0.83, "isochoric_heat_capacity_MJ_per_m3_K": 1.72, "heat_carriers": {"median_free_path_nm": 24, "median_speed_km_per_s": 2.1, "median_lifetime_ps": 10, "percent_of_heat_capacity_that_carries_half_the_heat": 0.64}, "heat_carriers_along_the_best_direction": {"median_speed_km_per_s": 1.8, "median_lifetime_ps": 12, "percent_of_heat_capacity_that_carries_half_the_heat": 0.27}, "heat_carriers_along_the_worst_direction": {"median_speed_km_per_s": 1.2, "median_lifetime_ps": 6.8, "percent_of_heat_capacity_that_carries_half_the_heat": 0.38}, "frequency_below_which_heat_is_carried_cm-1": {"50%": 37, "90%": 139}, "percent_of_heat_by_frequency_cm-1": {"0 to 25": 17, "25 to 50": 53, "50 to 75": 11, "75 to 100": 3, "100 to 125": 2, "125 to 150": 7, "150 to 175": 1, "175 to 200": 1, "200 to 225": 1, "over 225": 4}, "percent_of_heat_by_branch": {"1": 6, "2": 8, "3": 23, "4": 13, "5": 13, "6": 9, "7 to 66": 29}, "modes_that_carry_the_most_heat": [{"branch": 3, "at": "q = (1/9, 1/5, 1/3)", "equivalent_wavevectors": 4, "frequency_cm-1": 28, "speed_km_per_s": 2.4, "lifetime_ps": 52, "percent_of_heat": 4.6}, {"branch": 2, "at": "q = (1/9, 0, 0)", "equivalent_wavevectors": 2, "frequency_cm-1": 17, "speed_km_per_s": 2.7, "lifetime_ps": 64, "percent_of_heat": 3.8}, {"branch": 5, "at": "q = (1/9, 0, −1/3)", "equivalent_wavevectors": 2, "frequency_cm-1": 33, "speed_km_per_s": 4.0, "lifetime_ps": 20, "percent_of_heat": 3.5}, {"branch": 3, "at": "q = (1/9, 1/5, −1/3)", "equivalent_wavevectors": 4, "frequency_cm-1": 27, "speed_km_per_s": 2.5, "lifetime_ps": 27, "percent_of_heat": 2.9}, {"branch": 3, "at": "q = (1/9, 1/5, 0)", "equivalent_wavevectors": 4, "frequency_cm-1": 25, "speed_km_per_s": 2.7, "lifetime_ps": 26, "percent_of_heat": 2.9}, {"branch": 6, "at": "q = (0, 1/5, 0)", "equivalent_wavevectors": 2, "frequency_cm-1": 34, "speed_km_per_s": 5.1, "lifetime_ps": 11, "percent_of_heat": 2.5}, {"branch": 6, "at": "q = (1/9, 0, 0)", "equivalent_wavevectors": 2, "frequency_cm-1": 33, "speed_km_per_s": 4.2, "lifetime_ps": 15, "percent_of_heat": 2.1}, {"branch": 5, "at": "q = (0, 1/5, 1/3)", "equivalent_wavevectors": 4, "frequency_cm-1": 35, "speed_km_per_s": 4.0, "lifetime_ps": 6.8, "percent_of_heat": 2.1}], "heat_capacity_weighted_anharmonic_linewidth_percent_of_frequency": 6.2, "that_linewidth_without_four_phonon_scattering_percent": 2.3, "cubic_forces_at_classical_thermal_displacements_percent_of_harmonic": 18, "four_phonon_percent_of_heat_carrying_phonons_scattering": 29, "tunnelling_percent_of_conductivity": 13}, "structure": {"cell": {"a": 6.327, "b": 10.947, "c": 13.342, "beta": 98.81}, "sites": [["Ag", "8f", 0.0412, 0.0821, 0.3651], ["Mg", "4e", 0, 0.4176, 0.25], ["P", "8f", 0.0302, 0.2507, 0.835], ["S", "8f", 0.0648, 0.4168, 0.6198], ["S", "8f", 0.1483, 0.1125, 0.618], ["S", "8f", 0.1508, 0.2768, 0.1226]], "relaxed_in": "r²SCAN+rVV10", "starting_structure": "a calculated one from the Alexandria database"}, "ground_state": {"method": "r²SCAN+rVV10", "program": "dft", "energy_above_hull_meV_per_atom": 0, "magnetic_order": "none"}, "notes_on_the_results": {"notes": ["The direction of the lowest principal value lies 2° from the normal to a and b.", "The conductivity would be 84% higher without four-phonon scattering, and unchanged in the relaxation-time approximation. The rise without four-phonon scattering is more than those collisions' share suggests, partly since it rests on modes with little other scattering, which are sampled coarsely.", "Our own correction for the longest sound waves, which phono3py's mesh samples poorly, gives 11% of the conductivity.", "The grains' walls are taken to scatter every phonon. The conductivity in grains includes 0.18 W/(m K) of tunnelling, which was calculated again with the walls' scattering added to the modes' widths. The values by axis within one grain include tunnelling.", "Tunnelling isn't calculated again for the mean values without four-phonon scattering and with one isotope of each element, but is held at 0.18 W/(m K).", "By the fitted force constants, the lowest optical mode at Γ is 23 cm⁻¹, moving the atoms mostly along c, with 99% of its kinetic energy on Ag; and the lowest mode of the waves that double the cell, at q = (0, 0, 1/2), is 17 cm⁻¹, with 46% of its kinetic energy on Ag, 37% on S (12% on S2 and 12% on S1) and 12% on P. Under 40 cm⁻¹ the fit can be off by tens of cm⁻¹, and can hide a weak instability. A mode can be low because its atoms are heavy, so these shares needn't show which atom is held most loosely.", "At 300 K its phonons are strongly damped. Heat then also shifts their frequencies, which is left out, and can change the value by a third or more.", "A separate calculation of its harmonic spectrum, by frozen waves, found no imaginary mode at its own wavevectors."]}, "run_times": {"this_property": ["Drawing of randomly displaced supercells: 2 s on 4 vCPUs (AMD EPYC).", "r²SCAN+rVV10 single point, 74 runs: from 10 s (66 atoms, 2×2×2 k-mesh) to 53 s (110 atoms, 12 k-points) on 16 vCPUs (AMD EPYC), summing to 26 min.", "r²SCAN DFPT permittivity and Born charges with their ground state (22 atoms, 32 k-points, further k-points of its own for the field's response): 35 s on 16 vCPUs (AMD EPYC).", "phono3py and FourPhonon, phonon Boltzmann transport with three-phonon scattering and randomly sampled four-phonon processes, after a fit of force constants to given forces (22 atoms, 270 three-phonon q-points): 7.3 min on 16 vCPUs (AMD EPYC).", "Together these used 8.9 vCPU-hours."]}}